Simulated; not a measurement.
{"formula": "Y4SnCBi", "space_group": "Cmcm", "property": "Mössbauer parameters", "of": {"nucleus": "119Sn"}, "method": {"name": "r²SCAN", "program": "dft", "known_error": "In our tests its isomer shifts missed 27 measured ones by 0.12 mm/s on average, and its splittings were typically a quarter off, and too large for tin(II)."}, "notes": ["The parameters are for atoms at rest. Velocities are for the γ ray of 23.87 keV. The splitting has the sign of eQVzz, for the excited level's tabulated quadrupole moment Q of −132 mb (Stone, IAEA, INDC(NDS)-0833, 2021).", "The isomer shift is against CaSnO₃ or SnO₂, from the density at the nucleus by a straight line that is fitted to the measured shifts of 27 sites. How well it ranks similar crystals hasn't been tested.", "Spin–orbit coupling is left out, which can move the gradients at and beside Sn and Bi. In our tests it moved some heavy elements' by next to nothing, and Bi's in Bi₂Se₃ by over half."], "values": {"sites": {"Sn": {"isomer_shift_mm_per_s": 1.73, "quadrupole_splitting_mm_per_s": 0.55, "Vzz_1e21_V_per_m2": -6.64, "asymmetry": 0.04, "Vzz_axis": "along b (towards a neighbouring Y)"}}}, "structure": {"cell": {"a": 6.814, "b": 15.904, "c": 6.82}, "sites": [["Y", "4c", 0, 0.0906, 0.25], ["Y", "4c", 0, 0.4051, 0.25], ["Y", "8d", 0.25, 0.25, 0], ["Sn", "4c", 0, 0.891, 0.25], ["C", "4c", 0, 0.2496, 0.25], ["Bi", "4c", 0, 0.6058, 0.25]], "relaxed_in": "r²SCAN", "starting_structure": "a calculated one from the Alexandria database"}, "ground_state": {"method": "r²SCAN", "program": "dft", "energy_above_hull_meV_per_atom": 42, "magnetic_order": "none"}, "notes_on_the_results": {"notes": ["By Löwdin's projections, Sn's valence shell holds 1.40 s and 3.43 p electrons, of which the p orbital along the axis of Vzz holds 1.18 electrons, and the two across it 1.12 each on average. These counts move charge from anions to cations, so they compare only between sites with like neighbours, and to about 0.03 electron. In our tests an imbalance of under 0.2 electron followed the gradient poorly. In a few test crystals an s electron was worth about +3.6 mm/s of shift, and a p electron −0.4."]}, "run_times": {"this_property": ["r²SCAN single point with electric field gradients, 2 runs (14 atoms): 12 s (300 k-points) and 23 s (480 k-points) on 16 vCPUs (Intel Xeon).", "r²SCAN single point (14 atoms, 300 k-points): 27 s on 16 vCPUs (Intel Xeon).", "Together these used 17 vCPU-minutes."]}}